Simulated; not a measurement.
{"formula": "BaSr3Pu2N6", "space_group": "C2/m", "property": "refractive index and optical absorption", "method": {"name": "r²SCAN by independent particles, moved to HSE06's gap, without excitons, local fields, phonons or spin–orbit coupling", "program": "dft", "known_error": "We have no test on magnets, and in our tests on 54 other crystals with direct gaps over 1.2 eV, it missed the refractive index measured below the gap by 3% on average."}, "notes": ["Spin–orbit coupling, which is left out, splits a partly filled f shell, and may change the gap and this spectrum markedly.", "The onsets share the error of HSE06's gap. We have no test on such magnets, and in our tests on four magnetic dioxides of actinides HSE06 missed the measured gap by 0.3 eV on average.", "The remaining notes are on the crystal's structure and ground state.", "A partly filled 5f shell has several states in r²SCAN, and a calculation can end in one that is up to 0.1 eV per atom above the lowest, with another gap and another ranking of the magnetic orders.", "r²SCAN puts the filled 5f levels of plutonium too high and the empty ones too low, so the real gap may be much wider than r²SCAN's.", "With spin–orbit coupling a gap in r²SCAN is usually too narrow, so it needn't be nearer the real one than the gap without.", "r²SCAN can choose the wrong magnetic order, or give one to a crystal that really has none."], "caution": "Some of these results are doubtful; see the notes after them.", "structure": {"cell": {"a": 15.577, "b": 3.743, "c": 7.491, "beta": 102.42}, "sites": [["Ba", "2a", 0, 0, 0], ["Sr", "2c", 0, 0, 0.5], ["Sr", "4i", 0.3309, 0, 0.157], ["Pu", "4i", 0.3262, 0, 0.6667], ["N", "4i", 0.1738, 0, 0.1335], ["N", "4i", 0.1909, 0, 0.6013], ["N", "4i", 0.458, 0, 0.71]], "relaxed_in": "r²SCAN", "starting_structure": "a calculated one from the Alexandria database"}, "values": {"refractive_index_at_long_wavelengths": 2.69, "electronic_permittivity": 7.22, "refractive_index_at_589_nm": 2.83, "refractive_index_at_589_nm_by_polarisation": {"along c": 2.44, "along b": 2.67, "perpendicular to the bc plane": 3.31}, "birefringence_at_long_wavelengths": 0.549, "birefringence_at_589_nm": 0.873, "abbe_number": null, "onset_of_direct_absorption_at_1_per_μm_eV": 1.55, "onset_above_band_gap_eV": 0.02, "onset_of_direct_absorption_at_10_per_μm_eV": 1.82, "direct_absorption_at_589_nm_per_μm": 7.6, "efficiency_of_an_ideal_solar_cell_0.5_μm_thick_by_direct_absorption_percent": 31.0}, "ground_state": {"method": "r²SCAN", "program": "dft", "energy_above_hull_meV_per_atom": 46, "magnetic_order": "antiferromagnetic"}, "notes_on_the_results": {"notes": ["Every transition is moved up by 0.84 eV, which makes the least direct gap 1.53 eV, as in HSE06. That is also its band gap.", "The transition across r²SCAN's least direct gap is weak: its Kane energy 2|p|²/m is 0.15 eV, as a mean over polarisations. No transition at that point up to 3.0 eV higher has a mean Kane energy of 1 eV.", "Some polarisation reaches 1 per μm at 1.53 eV, and at 1.63 eV all of them do, a spread of 0.10 eV. The first polarisation lies nearly perpendicular to the ab plane and the last along a, 86° apart.", "Up to 9 eV, the mean ε₂, smoothed by 0.1 eV, has peaks of 3.0 at 1.8 eV and 7.4 at 5.3 eV.", "Light of 589 nm lies above the direct gap, so the index there is the real part of a complex one, which we haven't tested and which can change fast with the wavelength. The mean index doesn't rise from 656 nm to 486, where it is 2.86 and 2.84, so it has no Abbe number.", "Sunlight (AM1.5G) offers 28.0 mA/cm² above the band gap of 1.53 eV, of which a film 500 nm thick on a mirror, with no reflection at its front, absorbs 27.3. With only the radiative loss of a perfect absorber with that gap, a film's efficiency would be 31.0%. That is as uncertain as the absorption near the edge.", "The shift exceeds the gap that it corrects, so the strength of the absorption near the edge is uncertain. Where that absorption is strong, the index is uncertain too, even at long wavelengths. In a magnet one shift for all transitions is crude, and those within an ion's own shell, which colour many such crystals, are missing. With Pu, spin–orbit coupling could lower the edge by anything from almost nothing to about 1.2 eV, and no value from this spectrum is corrected for that. If p, d or f levels of Pu form a band edge, spin–orbit coupling mixes them, which can brighten a weak or forbidden transition, though not one that parity forbids, and can shrink the spread between polarisations. r²SCAN misplaces the f levels of Pu, so the transitions from or to them are unreliable.", "The remaining notes are on the crystal's structure and ground state.", "The ground state's moments on plutonium are the spins alone, without the orbital moments that spin–orbit coupling brings. The real moments on plutonium, and their order, may be quite different, or they may vanish."]}, "run_times": {"this_property": ["HSE06 single point with band energies, 2 runs (24 atoms, 18 k-points, bands at 10 k-points, spin-polarised): 15 to 21 min each on 16 vCPUs (Intel Xeon).", "PBEsol+U single point, 2 runs (24 atoms, 8 k-points, spin-polarised): 63 s to 1.7 min each on 4 vCPUs (Intel Xeon).", "PBEsol+U search for the lowest filling of the orbitals (24 atoms, 8 k-points, spin-polarised, light settings): 7.8 min on 4 vCPUs (Intel Xeon).", "r²SCAN single point with independent-particle optics, 2 runs (24 atoms, 100 k-points, spin-polarised): 99 s (1 k-point for the optics, 121 empty bands) and 41 min (173 empty bands, k·p interpolation between the k-points) on 16 vCPUs (Intel Xeon).", "Together these used 22 vCPU-hours."]}}